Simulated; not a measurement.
{"fragment": "SiHN(C(CH3)(NCH3))(CH3)", "formula": "SiC4H10N2", "face": "Rh(111)", "about": "Part of a network of reactions for the thermal atomic layer deposition of Rh on itself. The slab was cut from the crystal at rev-vdW-DF2's lattice (a = 3.811 Å), and is 6.6 Å thick, with its lowest 50% of atoms held. In rev-vdW-DF2's tests of this slab with Cl, CO and an adatom, a finer k-mesh than the energies' moved an energy of adsorption by up to 0.01 eV (0.6%), a wider cell (where the site was the same) by 0.04 eV (2.1%), and more held layers by 0.06 eV (3.0%), where the percentages are of those energies' mean size. The clean slab has no moment in rev-vdW-DF2, but r²SCAN+rVV10 has a magnetic state that is 3 meV an atom lower, which isn't used.", "method": "Plane-wave PAW DFT. rev-vdW-DF2 made the structures and vibrations, from starts that learned potentials proposed, and r²SCAN+rVV10, optB88-vdW and RPBE are single points on those structures. optB88-vdW is close kin to rev-vdW-DF2, so their agreement shows little, and RPBE has no dispersion, so it binds large fragments too weakly. A star marks what is adsorbed. Each fragment is alone in its cell on a clean face, where a film that grows is crowded and rough. Energies are electronic, with no zero-point energy unless they say so. The slab is Rh64, with its lowest 32 atoms held, in a cell of 1.01 nm² by 25 Å, with a dipole correction. Its k-mesh is 2×2 shifted for structures and 3×3 shifted for energies, which are extrapolated from a Gaussian smearing of 0.2 eV. Each energy had a search for lower electronic states. rev-vdW-DF2's also tested for a magnet, and the other methods have spin only where it found one. Free molecules and solids were relaxed in rev-vdW-DF2 too, in cells and meshes of their own, and each method has one cutoff for them and the slab. Atoms count as bonded within 1.22 times the sum of their covalent radii plus 0.1 Å, and hollows of different stacking aren't told apart. Wavenumbers are with the slab held still, so by the reduced mass the stretch of a bond to one of its atoms is too low, by up to about half where that atom is much the lighter.", "search": "The learned potential PET-MAD relaxed 112 starts, which were made by docking it at random sites. It then tried 96 changes to the lowest. Another learned potential relaxed 144 more starts. DFT relaxed 5 of the proposed structures.", "known_errors": ["Against 9 binding energies of H, O and small molecules on Ru, Rh and Ir, derived from measurements, the mean absolute error was 0.33 eV (29% of the mean size) in rev-vdW-DF2, 0.49 (43%) in r²SCAN+rVV10, 0.33 (29%) in optB88-vdW and 0.29 (25%) in RPBE. In rev-vdW-DF2, all of them were too strong. RPBE's error is mostly that of NH₃ and two alkanes, which it binds too weakly or not at all. In rev-vdW-DF2, 7 differences between them of over 0.2 eV (0.61 on average) were 25% off, and 100% had the right sign. So rev-vdW-DF2 missed our pass mark (0.2 eV and 25%, with differences under 50% off and 85% right in sign). Trends between faces are barely tested. No measured case had a halogen, a precursor or a large ligand, or was on Mo or a compound.", "A random 75 early fragments were searched again, about three times as hard and from another seed. In rev-vdW-DF2 that found a state over 0.1 eV lower (3% of a mean formation energy) in 6 of them, by at most 0.8 eV. The larger ones among them had had about 50 to 65 starts on PET-MAD, where later ones have 112."], "first_starts_that_became_something_else_on_PET-MAD": {"SiN(C(CH3)(NCH3))(CH3)* + H*": 22, "cyclo[C(CH3)(NCH3)N(CH3)Si]* + H*": 7, "[CH3][N]1[Si]2[N]([CH3])[C]12[CH3]* + H*": 4, "cyclo[C(CH3)(NCH3)N(CH3)SiH]*": 3, "others": 2}, "formation_energy_eV": {"reaction": "4 CH4(g) + 2 NH3(g) + SiH4(g) → SiHN(C(CH3)(NCH3))(CH3)* + 8 H2(g)", "rev-vdW-DF2": 1.22, "r²SCAN+rVV10": 1.42, "optB88-vdW": 1.21, "RPBE": 3.99, "range": "2.78 eV, 142% of their mean size (0.21 eV without RPBE)", "signs": "agree"}, "in_rev-vdW-DF2": {"bonded": "N to 1 Rh (×2); Si to 3 Rh", "bonds_to_the_slab_Å": {"N5–Rh(s)": [2.08], "N11–Rh(s)": [2.21], "Si16–Rh(s)": [2.27, 2.29, 2.67]}, "own_bonds_Å": {"C1–N5": 1.47, "N5–C6": 1.31, "C6–C7": 1.5, "C6–N11": 1.41, "N11–C12": 1.48, "N11–Si16": 1.92, "Si16–H17": 1.51}, "bader_charge_e": 0.69, "bader_charges_e": {"C1": 0.31, "N5": -1.07, "C6": 0.96, "C7": 0.02, "N11": -1.26, "C12": 0.29, "Si16": 1.84}, "work_function_eV": {"clean": 5.43, "with_it": 3.79}, "d_band_centre_of_the_bonded_atoms_when_clean_eV": -1.77, "largest_move_of_a_slab_atom_Å": 0.14, "wavenumbers_cm-1": "42 80 98 111 145 182 196 230 240 277 290 295 361 382 419 439 444 504 540 617 745 794 938 996 1008 1073 1089 1097 1101 1129 1252 1350 1369 1390 1398 1413 1419 1428 1439 1457 1543 2028 2897 2905 2950 2953 2969 2988 2989 3009 3086", "poses_and_their_eV_above_it_on_the_structures_mesh": [["N to 2 Rh; C to 1 Rh; N to 1 Rh; Si to 3 Rh", -0.01], ["N to 1 Rh (×2); Si to 3 Rh", 0.0], ["N to 1 Rh (×2); Si to 3 Rh", 0.02], ["N to 2 Rh; C to 1 Rh; N to 1 Rh; Si to 3 Rh", 0.03]], "structure_Å": "C1 0.00 0.00 2.92; H2 0.78 -0.56 2.38; H3 -0.05 -0.39 3.94; H4 0.30 1.06 2.93; N5 -1.27 -0.18 2.20; C6 -2.39 -0.03 2.85; C7 -2.44 0.59 4.22; H8 -3.18 1.40 4.23; H9 -2.75 -0.15 4.98; H10 -1.48 1.02 4.51; N11 -3.60 -0.45 2.28; C12 -4.84 -0.02 2.99; H13 -5.69 -0.48 2.47; H14 -4.96 1.07 2.94; H15 -4.84 -0.36 4.03; Si16 -3.69 -2.31 1.80; H17 -3.74 -2.88 3.20; Rh(s) -1.06 -0.32 0.14; Rh(s) -3.76 -0.27 0.09; Rh(s) -5.15 -2.67 0.08; Rh(s) -2.33 -2.70 0.04"}, "doubts": ["Some of these results are doubtful; see the notes after them."], "notes_on_the_results": {"doubts": ["In DFT 1 of its 5 starts didn't stay whole, and the lowest of those became SiN(C(CH3)(NCH3))(CH3)* + H*, so this minimum may be a high and short-lived one, whose energy is no guide to how strongly the face binds it."]}, "run_times": ["a search for a fragment's poses with the learned potential PET-MAD (81 atoms): 554 s on 16 vCPUs (Intel Xeon).", "relaxations with a learned potential, and not DFT (81 atoms): 20 s on one shared H100.", "rev-vdW-DF2 relaxation of a slab, 6 runs (64 to 81 atoms): 27 to 375 s each on 16 vCPUs (AMD EPYC, Intel Xeon).", "rev-vdW-DF2 single point on a slab, with a search for lower electronic states, 4 runs (64 to 81 atoms): 18 to 461 s each on 16 vCPUs (AMD EPYC, Intel Xeon).", "r²SCAN+rVV10 single point on a slab, with a search for lower electronic states, 2 runs (64 to 81 atoms): 101 to 181 s each on 16 vCPUs (AMD EPYC).", "optB88-vdW single point on a slab, with a search for lower electronic states, 2 runs (64 to 81 atoms): 40 to 108 s each on 16 vCPUs (AMD EPYC).", "RPBE single point on a slab, with a search for lower electronic states, 2 runs (64 to 81 atoms): 29 to 81 s each on 16 vCPUs (AMD EPYC, Intel Xeon).", "rev-vdW-DF2 force constants of an adsorbate by finite differences in the DFT code, 3 runs (81 atoms): 566 to 684 s each on 16 vCPUs (AMD EPYC, Intel Xeon)."]}